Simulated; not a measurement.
{"formula": "C12H16AgBF4N4O2", "space_group": "P-4", "property": "band gap under pressure", "method": {"name": "r²SCAN+rVV10, from cells of slightly less and more volume with the shape and atoms relaxed, at 0 K", "program": "dft", "known_error": "In our tests of r²SCAN on nine mostly stiff crystals without moments, the gap's dE/d ln V was on average 1.0 eV from the measured one and its dE/dP 7 meV per GPa, though a soft crystal's error per GPa can be many times that."}, "notes": ["Its molecules, chains or layers are only weakly bound to one another, so the modulus, and any slope per GPa, is rough.", "The remaining notes are on the crystal's structure and ground state.", "r²SCAN+rVV10 puts Cu's and Ag's filled d levels too high, so such a compound's gap is typically 0.6 to 1.1 eV too narrow, and can close."], "caution": "Some of these results are doubtful; see the notes after them.", "structure": {"cell": {"a": 8.59, "c": 5.483}, "sites": [["Ag", "1a", 0, 0, 0], ["B", "1c", 0.5, 0.5, 0], ["C", "4h", 0.0979, 0.4077, 0.2218], ["C", "4h", 0.156, 0.2407, 0.5767], ["C", "4h", 0.2219, 0.3311, 0.3795], ["O", "2g", 0, 0.5, 0.3713], ["N", "4h", 0.1022, 0.1702, 0.7341], ["H", "4h", 0.0283, 0.3199, 0.1266], ["H", "4h", 0.1576, 0.4794, 0.0858], ["H", "4h", 0.2985, 0.4187, 0.4598], ["H", "4h", 0.2938, 0.2546, 0.2664], ["F", "4h", 0.3936, 0.4198, 0.8524]], "relaxed_in": "r²SCAN+rVV10", "starting_structure": "a measured one from the Crystallography Open Database"}, "values": {"gap_slope_with_pressure_meV_per_GPa": -34.0, "gap_slope_with_log_volume_eV": 0.51, "least_direct_gap_slope_with_log_volume_eV": 0.37, "hydrostatic_bulk_modulus_GPa": 15.2}, "ground_state": {"method": "r²SCAN+rVV10", "program": "dft", "energy_above_hull_meV_per_atom": 291, "band_gap_eV": 5.24, "magnetic_order": "none"}, "notes_on_the_results": {"notes": ["With 2% less and more volume (steps of 0.02 in ln V), and the shape and atoms relaxed, the pressure changes by +0.32 and −0.28 GPa, which is a bulk modulus of 15.2 GPa. Each 1% of volume changes a by 0.39% and c by 0.23%.", "The r²SCAN+rVV10 gap changes by −11 meV when squeezed and by +10 meV when stretched, so dE/d ln V is 0.51 eV and dE/dP is −34.0 meV per GPa.", "The least direct gap changes by −7 meV when squeezed and by +7 meV when stretched, so its dE/d ln V is 0.37 eV and its dE/dP is −24.7 meV per GPa.", "A slope of under 1 eV in the volume is within the method's error, so even its sign is unsure.", "The remaining notes are on the crystal's structure and ground state.", "Its volume ends 12% smaller than in the measured structure from which it began. The calculation leaves out thermal and zero-point expansion."]}, "run_times": {"this_property": ["r²SCAN+rVV10 relaxation in a fixed cell, 5 runs (40 atoms, 90 k-points): from 17 s (2 steps) to 44 s (7 steps) on 16 vCPUs (AMD EPYC), summing to 2.4 min.", "r²SCAN+rVV10 single point with band energies, 3 runs (40 atoms, 24 k-points, bands at 37 k-points): 12 to 26 s each on 16 vCPUs, summing to 53 s.", "Together these used 53 vCPU-minutes."]}}